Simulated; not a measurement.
{"formula": "Cs2ZrF6", "space_group": "P-3m1", "property": "point defect", "of": {"defect": "Ba on Cs's site"}, "method": {"name": "r²SCAN supercell at one k-point, searched from several starting structures in PBEsol, relaxed in VASP, given its energies by single points in our DFT code, corrected for its size, and set against HSE06's band edges", "program": "VASP 6.6.1 for the supercells' structures, with our DFT code for their energies, our DFT code for the band edges and the permittivity, and pydefect 0.10.1 for the correction", "known_error": "Twenty donors' levels were 0.15 eV from measured ones on average, but the seven deeper than 0.1 eV were 0.4 off and the worst 1.4; formation energies were 0.5 eV off for Schottky and Frenkel pairs, nearly all in halides, and a like calculation of neutral oxygen vacancies was 0.8 eV off. All those tests but the oxygen vacancies' had VASP's energies for the supercells, and not our DFT code's. The cells weren't relaxed again in our DFT code, which would usually change the energies only slightly. A capture's relaxation and emission peak are more sensitive to that."}, "notes": ["Charges from +1 to −1 were calculated, in a supercell of 54 atoms whose images lie 10.0 Å apart. There, at one mean-value k-point, away from Γ, VASP relaxed eleven defect structures with PBEsol, and then, with r²SCAN, the best at each charge that the defect held. A relaxation stops, often at its first step in the second functional, once it is predicted to gain under 4 meV more in the first or 8 meV in the second, and that gain is counted. One that runs out of steps may have up to 50 meV left. The size correction (after Kumagai and Oba) uses a static permittivity of 7.5 to 7.6 by axis.", "The remaining notes are on the crystal's structure and ground state.", "The gap of a halide in r²SCAN is typically 25 to 35% too narrow, by our tests."], "caution": "Some of these results are doubtful; see the notes after them.", "structure": {"cell": {"a": 6.4, "c": 4.977}, "sites": [["Cs", "2d", "1/3", "2/3", 0.3023], ["Zr", "1a", 0, 0, 0], ["F", "6i", 0.1521, 0.8479, 0.7771]], "relaxed_in": "r²SCAN", "starting_structure": "a measured one from the Crystallography Open Database"}, "values": {"host_band_gap_eV": 9.22, "stable_charges": [1, 0], "further_charges_may_be_stable": true, "transition_levels": [{"charges": "+1/0", "above_valence_band_eV": 7.14, "below_conduction_band_eV": 2.08, "kind": "electron localised at the defect"}], "formation_energy_with_fermi_level_at_valence_band_top_eV": {"+1": -6.59, "0": 0.55, "-1": 10.39}, "formation_energy_with_fermi_level_in_mid_gap_eV": -1.98, "growth_for_these_energies": {"favours_the_defect": "most", "chemical_potentials_from_elements_at_0_K_eV": {"Ba": -1.91, "Cs": -0.67}, "in_equilibrium_with": ["elemental Zr", "solid BaF₂ from the Materials Project", "solid Ba₂ZrF₈ from the Materials Project"]}, "unpaired_electrons": {"+1": 0, "0": 1}, "capture_of_a_carrier": {"charge_before": 0, "captures": "hole", "zero_phonon_line_eV": 7.14, "relaxation_energy_eV": 1.59, "mean_phonon_energy_meV": 48, "huang_rhys_factor": 33.1, "classical_barrier_to_nonradiative_capture_eV": 4.84, "emission_peak_if_radiative_eV": 5.55, "emission_width_at_300_K_eV": 0.76}}, "ground_state": {"method": "r²SCAN", "program": "our DFT code", "energy_above_hull_meV_per_atom": 0, "magnetic_order": "none"}, "notes_on_the_results": {"notes": ["Aligned by the mean electrostatic potential, HSE06's valence-band top lies 1.06 eV below r²SCAN's, and its conduction-band bottom 0.48 eV above r²SCAN's, whose gap is 7.68 eV with the supercell's settings. Unless it is said below, a deep level stays put while those edges move, so its depth changes by that edge's shift.", "The formation energies and levels are from single points in our DFT code with r²SCAN, at the same k-point, on the structures that VASP relaxed: the perfect cell's and the defect's at charges of +1, 0 and −1, and also as the trapped electron distorts it. The elements' energies are our DFT code's too, as the chemical potentials are. The structures, the spins, the orbitals that decide which states count and the relaxation that follows a capture are VASP's. So are r²SCAN's own gap and band edges above, and the energy by which the perfect crystal traps a carrier, which therefore compares only roughly with the energies here.", "At the level (+1/0) the electron is localised on a single Zr (one with 6 F neighbours). Its energy is taken from the orbital that it fills, in the distorted cell with that orbital empty, since r²SCAN would spread it out, and moves with the conduction-band bottom from r²SCAN to HSE06. It isn't known whether the defect can turn negative, since no starting structure put a second electron into the first one's distortion.", "At a charge of +1, it has 12 F at 2.81 to 3.37 Å, where Cs had 12 F at 3.10 to 3.30 Å. At a charge of 0 the defect has the localised electron. 87% of its orbital is on one Zr. The Zr's 6 bonds to F, of 2.01 to 2.04 Å, lengthen by between 0.09 and 0.13 Å.", "At a charge of −1 it or the atoms near it can rearrange, but the best such structure that was found misses being stable by 0.62 eV where it comes nearest: it has 12 F at 2.67 to 3.24 Å, where Cs had 12 F at 3.10 to 3.30 Å, and 2 Zr atoms have moved 0.7 Å off their sites.", "At a charge of 0 the defect can capture a hole from the valence-band top, which frees 7.14 eV. The atoms then move, by 5.7 amu^½ Å in mass-weighted distance, and give 1.59 eV to phonons, so the emission peaks at 5.55 eV. Of that relaxation, 0.57 eV is the correction for the cell's size, mostly for the ions' polarisation beyond it. The motion and its forces are only those within the cell. By the forces that set off that motion, the phonons' mean energy is 48 meV, and so the Huang–Rhys factor is 33. That makes the band 0.65 eV wide at half its height in the cold, and 0.76 eV at 300 K. The two states' parabolas cross 4.8 eV up, which is the classical barrier to capture without light. Any error in HSE06's gap passes into these energies. Stiff modes rule the phonons' mean energy, so the Huang–Rhys factor is a lower bound. The hole is taken from its band's edge, though by this method it first traps itself in this crystal, by 1.92 eV, which would lower the zero-phonon line by as much. In our tests in GaN, this method's emission peaks were 0.15 to 0.9 eV too low.", "At a charge of −1 the extra electrons spread widely from each of the search's usual starting structures that settled in PBEsol, whose conduction band lies too low. So four distorted starting structures were relaxed again at a k-point where that band lies 0.06 eV higher. The lowest structure that kept those electrons localised was relaxed in r²SCAN at the usual k-point, and kept them there too.", "By this method an electron also traps itself in the perfect crystal, by 1.42 eV, so no more than the rest of its depth binds it to the defect.", "F₂ is taken as no richer than at 1000 K and 1 bar, and all else is at 0 K. With the Fermi level less than 6.59 eV above the valence-band top its energy is below zero, so it would form until it had pushed the Fermi level back.", "Only the nearest neighbours are listed, so longer bonds may be left out. HSE06 often makes so wide a gap too narrow, by a few tenths of an eV or, in the widest, by over 2 eV, so levels may lie further from one edge or both than is given, and one just inside the true gap may be missed. The edges' error also passes into the formation energies of charged states, and of those with a shallow or localised carrier.", "The remaining notes are on the crystal's structure and ground state.", "Learned potentials relaxed some other structures of this formula and put them higher, and DFT didn't calculate them, so one may still be lower."]}, "run_times": {"this_property": ["Our DFT code, r²SCAN single point (9 atoms, 60 k-points): 10 s on 4 vCPUs (Intel Xeon).", "Our DFT code, HSE06 single point with band energies (9 atoms, 36 k-points, bands at 2 k-points): 24 s on 16 vCPUs (Intel Xeon).", "Our DFT code, r²SCAN single point with band energies (9 atoms, 150 k-points, bands at 4 k-points): 12 s on 4 vCPUs (Intel Xeon).", "Our DFT code, r²SCAN DFPT Γ-point phonons, permittivity and Born charges with their ground state (9 atoms, 60 k-points, further k-points of its own for the field's response): 15 s on 16 vCPUs (AMD EPYC).", "pydefect, finite-size charge corrections, 19 runs: 2 to 3 s each on 4 vCPUs, summing to 39 s.", "Our DFT code, r²SCAN single point, 5 runs (54 atoms, 1 k-point): from 34 s to 92 s (spin-polarised) on 4 vCPUs (Intel Xeon), summing to 4.7 min.", "Our DFT code, r²SCAN single point with band energies (9 atoms, 150 k-points, bands at 16 k-points): 23 s on 4 vCPUs (Intel Xeon).", "Its runs, timed or not, include those on the perfect crystal, and any on an element, but not those behind its hull of competing phases."]}}